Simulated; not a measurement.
{"formula": "Ba3AuP", "space_group": "P2_1/m", "property": "relaxed structure and formation energy", "method": {"name": "r²SCAN+rVV10", "program": "dft", "known_error": "On layered crystals in our tests, it missed measured formation enthalpies by 0.08 eV per atom and volumes by 1.9% on average. Its competing phases and elements may have used any of our builds. Put on one zero, their energies agreed within 0.13 meV per atom in nine of ten, but about one magnetic run in fifty ended in another state."}, "notes": ["A learned potential took the relaxation's first steps, and DFT finished it. No distortion of lower symmetry was looked for, except any that an order of spins or orbitals brings, so the crystal may be unstable against one.", "The values with spin–orbit coupling rest on a further run, with no atom moved. All the others leave it out.", "The hull is built from a list of measured and predicted phases of these elements, in the same method. Most of those were relaxed by a learned potential and then loosely by DFT, which in a few left the potential's cell as it was.", "In our tests the cohesive energies of 22 transition metals missed by 0.4 eV per atom on average, and a compound carries its elements' errors in proportion.", "The states at the Fermi level are averaged over about 0.1 eV.", "A label such as Ba1 counts that element's sites, in the structure's order.", "The formation energy is relative to bcc Ba, fcc Au and black P (measured enthalpies usually start from red P or else from white P, which lies higher).", "Our list of phases has no other structure of this formula, so none was compared."], "values": {"formation_energy_eV_per_atom": -0.841, "energy_above_hull_meV_per_atom": 105, "cohesive_energy_eV_per_atom": 3.65, "band_gap_eV": 0.0, "states_at_fermi_level_per_eV_per_atom": 0.58, "unenhanced_sommerfeld_coefficient_mJ_per_K2_per_mol_of_atoms": 1.37, "density_g_per_cm3": 4.88, "volume_Å3_per_atom": 43.58, "magnetic_order": "none", "formation_energy_with_spin_orbit_eV_per_atom": -0.831, "band_gap_with_spin_orbit_eV": 0.0, "states_at_fermi_level_with_spin_orbit_per_eV_per_atom": 0.58, "dimensions_of_bonding": 2, "is_polar": false, "nearest_neighbours_Å": {"Ba–P": 3.09, "Ba–Au": 3.25}, "neighbours": {"Ba1": "2 P at 3.12 Å and 1 Au at 3.25 Å", "Ba2": "1 P at 3.09 Å and 2 Au at 3.28 Å", "Ba3": "3 P (1 at 3.24 and 2 at 3.26 Å) and 3 Au (1 at 3.36 and 2 at 3.46 Å)", "Au": "6 Ba at 3.25 to 3.46 Å [octahedron, angles 84 to 96°]", "P": "6 Ba at 3.09 to 3.26 Å [PBa₆ octahedron, angles 85 to 96°]"}, "lowest_mixture_of_other_formulas": [{"formula": "Ba3Au2", "space_group": "R-3", "share_of_atoms": 0.455, "formation_energy_eV_per_atom": -0.629, "structure_is_from": "the Materials Project"}, {"formula": "Ba5P3", "space_group": "P6_3/mcm", "share_of_atoms": 0.291, "formation_energy_eV_per_atom": -1.191, "structure_is_by_analogy": true}, {"formula": "Ba8AuP5", "space_group": "I-4", "share_of_atoms": 0.255, "formation_energy_eV_per_atom": -1.233, "structure_is_from": "Alexandria"}], "energy_above_that_mixture_meV_per_atom": 105}, "structure": {"cell": {"a": 8.152, "b": 4.634, "c": 11.537, "beta": 90.84}, "sites": [["Ba", "2e", 0.0791, 0.25, 0.1875], ["Ba", "2e", 0.3979, 0.25, 0.8217], ["Ba", "2e", 0.7702, 0.25, 0.494], ["Au", "2e", 0.4236, 0.25, 0.3329], ["P", "2e", 0.0805, 0.25, 0.6724]], "relaxed_in": "r²SCAN+rVV10", "before_relaxation": {"source": "a calculated one from the Alexandria database", "space_group": "P2_1/m", "cell": {"a": 8.309, "b": 4.694, "c": 11.572, "beta": 91.05}, "sites": [["Ba", "2e", 0.0753, 0.25, 0.1869], ["Ba", "2e", 0.3954, 0.25, 0.8235], ["Ba", "2e", 0.772, 0.25, 0.4939], ["Au", "2e", 0.4224, 0.25, 0.3295], ["P", "2e", 0.0807, 0.25, 0.6733]]}}, "notes_on_the_results": {"notes": ["Through its 2 P, Ba1 shares an edge with 1 Ba, and corners with 8 Ba (Ba–P–Ba 90 to 175°). Through its 1 P, Ba2 shares corners with 5 Ba (Ba–P–Ba 91 to 174°). Through its 3 P, Ba3 shares edges with 3 Ba, and corners with 9 Ba (Ba–P–Ba 90 to 175°). That count leaves out Au.", "The strongest bonds, judged by their lengths, form layers, and the shortest contact between those is Ba–Ba at 4.99 Å.", "No moments survive from a start with parallel spins."]}, "run_times": {"relaxation_and_ground_state": ["The learned potential PET-MAD, first guess at the structure, which DFT may not use (10 atoms): 13 s on 4 vCPUs (AMD EPYC).", "r²SCAN+rVV10 single point, 2 runs (10 atoms): 16 s (72 k-points, light settings) and 31 s (24 k-points, spin-polarised) on 4 vCPUs (AMD EPYC).", "r²SCAN+rVV10 single point (10 atoms, 72 k-points, spin-polarised, light settings): 17 s on 16 vCPUs (AMD EPYC).", "r²SCAN+rVV10 relaxation, 2 runs (10 atoms): 15 s (216 k-points, 2 steps) and 19 s (96 k-points, 6 steps) on 16 vCPUs (AMD EPYC).", "r²SCAN+rVV10 single point with band energies (10 atoms, 120 k-points, bands at 158 k-points): 18 s on 16 vCPUs (AMD EPYC).", "r²SCAN+rVV10 single point with density of states (10 atoms, 48 k-points, 384-point k-mesh for the density of states): 18 s on 16 vCPUs (AMD EPYC).", "r²SCAN+rVV10+SOC single point with density of states (10 atoms, 48 k-points, 384-point k-mesh for the density of states): 61 s on 16 vCPUs (AMD EPYC).", "Together these used 43 vCPU-minutes."]}}